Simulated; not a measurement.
{"title": "First ligand exchange, on GaN(0001), with OH on three in four of the top Ga atoms and H₂O on the rest: Hf(NMe₂)₄ binds at O–H and loses NMe₂ as HNMe₂", "sort": "first ligand exchange", "process": "Steps of this sort occur in a precursor's half-cycle of atomic layer deposition. These molecules and this surface are one of many combinations that were calculated for comparison, and need not be a working process.", "equation": "O–H* + Hf(NMe₂)₄ → O–Hf(NMe₂)₃* + HNMe₂", "notation": "A star marks what is bound to the surface. NMe₂ is dimethylamido.", "surface": "GaN(0001), with OH on three in four of the top Ga atoms and H₂O on the rest", "molecules": ["Hf(NMe₂)₄, tetrakis(dimethylamido)hafnium (TDMAH)", "HNMe₂, dimethylamine"], "series": [{"series": "on several surfaces: Hf(NMe₂)₄ binds at X–H and loses NMe₂ as HNMe₂", "what_changes": "the surface", "here": "GaN(0001), with OH on three in four of the top Ga atoms and H₂O on the rest"}, {"series": "on GaN(0001), with OH on three in four of the top Ga atoms and H₂O on the rest: M(NMe₂)₄ binds at O–H and loses NMe₂ as HNMe₂", "what_changes": "the central atom M", "here": "Hf"}, {"series": "on GaN(0001), with OH on three in four of the top Ga atoms and H₂O on the rest: HfL₄ binds at O–H and loses L as HL", "what_changes": "the ligand L", "here": "NMe₂"}], "method": {"slab": "The slab was cut from the bulk crystal, with 4 bilayers, and H on three in four of the back's N atoms, which fills its bands. The lowest 2 bilayers and those H are held. The top's arrangement is the lowest in DFT of several that annealing with the learned potential PET-MAD-S proposed. The cell has r²SCAN+rVV10's own lattice constants. The slab is undoped, so the field of the crystal's spontaneous polarisation isn't screened by carriers. For this record DFT relaxed all but the 57 held atoms of the slab's 132 (Ga₄₈N₄₈H₂₄O₁₂), in a periodic cell of 11.01 by 11.01 Å at 120° (1.05 nm²) that is 32.5 Å high.", "dft": "Plane-wave PAW DFT in our DFT code, with a cutoff of 540 eV (around which the plane waves fade out), a 2×2 mesh of k-points shifted from Γ by 0.5 and 0.5 of a step, Gaussian smearing of 0.01 eV and a dipole correction. Each gas is one molecule in a box, at the same cutoff. Structures were converged on r²SCAN+rVV10's own forces, to 0.03 eV/Å unless a doubt says otherwise, by our optimiser, in which a learned potential only chooses the next point. Each energy is then a single point with a search for lower electronic states, magnetic ones included. The values in HSE06-D3(BJ), rev-vdW-DF2 and RPBE are such single points on r²SCAN+rVV10's structures, and not those methods' own minima or saddles. RPBE has no dispersion term, so can put a state that dispersion binds, as it does a large adsorbed molecule, far too high.", "search": "Paths were searched with the potential PET-MAD (PET-MAD-S 1.6, learned from r²SCAN without spin), with D3(BJ) added. From 32 choices of reacting atoms it relaxed 224 poses with the bonds half made, tried to climb from 35 of them to saddles, and drove the bonds from 20 other starts, and found 13 paths, repeats included. The choices were of these sorts: at an OH₂ bonded to one Ga, with that group's own hydrogen; at an OH bonded to one Ga, with that group's own hydrogen; at an OH₂ bonded to one Ga, with the proton of a neighbour, an OH bonded to one Ga; at an OH bonded to one Ga, with the proton of a neighbour, an OH bonded to one Ga; at an OH₂ bonded to one Ga, with the proton of a neighbour, an OH₂ bonded to one Ga; at an OH bonded to one Ga, with that group's own hydrogen, from a start that also touches an OH₂ bonded to one Ga; at an OH₂ bonded to one Ga, with that group's own hydrogen, from a start that also touches an OH bonded to one Ga. A second learned potential made 192 further searches for saddles and relaxed 200 poses of the adsorbed gas. 4 of the lowest paths were then tried in DFT. The record gives one that runs downhill from the gas if there is one, and otherwise the lowest, preferring those without side reactions. Each saddle has a negative curvature in DFT, and was followed down on both sides. A lower path, or another reaction altogether, may exist. Any barrier between the gas and the path's start wasn't searched for in DFT.", "zero_point_terms": "They are harmonic, from the vibrations of 20 atoms at and around the reacting bonds, with all the others held. Each is for r²SCAN+rVV10's own states, and needn't suit a method whose value is between others. None is given for a value whose free molecule isn't wholly among those atoms.", "warnings": "The optimiser's points go through the program's interface for dynamics, which can warn of a trajectory's energy whenever the search jumps to an unrelated structure. A real change of electronic state at a given structure shows against its single point, and is then listed as a doubt."}, "known_errors": ["This sort of step missed our check against measurements. Against 4 measured apparent activation energies, of silanes with silica's OH and of water with Al–CH₃, with zero-point terms added, r²SCAN+rVV10 was off by 0.27 eV on average (31% of their mean size), and too low in 2. On the same structures the error was 0.26 eV (30%) in HSE06-D3(BJ), 0.28 eV (33%) in rev-vdW-DF2, 0.48 eV (56%) in RPBE. Of 5 differences over 0.3 eV between those cases, r²SCAN+rVV10 had the right sign in 3, and was off by 0.45 eV (55%) on average. One reference was measured in supercritical CO₂, and one is our slope through two measured rates. No barrier of a metal precursor, or on a nitride, was checked. As a rough test of energies, one molecule's ligand exchanges in r²SCAN+rVV10 released this share of a whole cycle's measured heat, which includes the film's condensation: 72% for Al₂O₃.", "In 97 random steps of this kind, searched with one potential, a second search with twice the tries found a path more than 0.1 eV lower, or one with no barrier, in 16, where barriers averaged 0.9 eV. Three slower ones hadn't ended, and neither search can find a mechanism that wasn't among its routes.", "On our structures, mostly of non-metals, VASP's single points repeated 133 of r²SCAN+rVV10's barriers to 0.008 eV on average (1% of their mean size), and 159 reaction energies to 0.012 eV (1%). A finer k-mesh moved such values by under 0.01 eV on average (under 1%), and by 0.17 eV at most.", "Energies are electronic ones, extrapolated to no smearing, with no zero-point, thermal or entropy terms and no spin–orbit coupling. They hold for this slab and coverage, and the slab's size wasn't varied for this case."], "doubts": ["Some of these results are doubtful; see the notes after them."], "reacting_bonds": {"site_and_mechanism": "at an OH bonded to one Ga, with that group's own hydrogen", "bonds_to_form": ["H128–N135", "Hf133–O127"], "bonds_to_break": ["O127–H128"], "bonds_free_to_break_or_stay": ["Hf133–N135"]}, "outcome": "One saddle was found on the path.", "values": [{"quantity": "barrier", "definition": "The energy of the saddle less that of the adsorbed complex. The path itself starts 0.08 eV above the latter, and no barrier between those two was calculated.", "eV": null, "withheld_because": ["On a second path, from the adsorbed complex itself, the ligand takes a neighbouring OH group's proton with almost no barrier in r²SCAN+rVV10."]}, {"quantity": "saddle's energy from the gas", "definition": "The energy of the saddle less that of the reactants apart. It's negative where the saddle lies below the gas's level.", "eV": null, "withheld_because": ["On a second path, from the adsorbed complex itself, the ligand takes a neighbouring OH group's proton with almost no barrier in r²SCAN+rVV10."]}, {"quantity": "reverse barrier, with further reactions", "definition": "The energy of the saddle less that of the path's end. It isn't that of the equation as written, since other bonds have changed too (in the path's end, H107–N162 formed).", "eV": null, "withheld_because": ["On a second path, from the adsorbed complex itself, the ligand takes a neighbouring OH group's proton with almost no barrier in r²SCAN+rVV10."]}, {"quantity": "largest rise", "definition": "Each method's own largest rise from one state to a later one, between the reactants and the products, among the states that it calculated. In r²SCAN+rVV10 it's from the adsorbed complex to the saddle.", "eV": null, "withheld_because": ["On a second path, from the adsorbed complex itself, the ligand takes a neighbouring OH group's proton with almost no barrier in r²SCAN+rVV10."]}, {"quantity": "adsorption energy", "definition": "The energy of the adsorbed complex less that of the reactants apart. It's negative where the gas binds, before it reacts. Only places near the reacting sites were searched.", "eV": {"r²SCAN+rVV10": -1.17, "HSE06-D3(BJ)": -1.09, "rev-vdW-DF2": -0.86, "RPBE": 1.39}, "agreement": "The slab's 3 methods with dispersion agree on the sign, and span 0.31 eV, or 26% of r²SCAN+rVV10's value. RPBE, without dispersion, has the opposite sign to r²SCAN+rVV10."}, {"quantity": "reaction energy, with further reactions", "definition": "The energy of the products apart less that of the reactants apart. It's negative where the step releases energy. The surface after was relaxed from this path's end, and may not be in its lowest form. It isn't that of the equation as written, since other bonds have changed too (in the surface after the step, H107–N162 formed).", "eV": {"r²SCAN+rVV10": -3.04, "HSE06-D3(BJ)": -3.0, "rev-vdW-DF2": -2.59, "RPBE": -1.02}, "agreement": "The slab's 3 methods with dispersion agree on the sign, and span 0.45 eV, or 15% of r²SCAN+rVV10's value. RPBE, without dispersion, has the same sign as r²SCAN+rVV10."}, {"quantity": "reaction energy before anything leaves, with further reactions", "definition": "The energy of the path's end less that of the reactants apart. It isn't that of the equation as written, since other bonds have changed too (in the path's end, H107–N162 formed).", "eV": {"r²SCAN+rVV10": -2.38, "HSE06-D3(BJ)": -2.27, "rev-vdW-DF2": -1.96, "RPBE": 0.53}, "agreement": "The slab's 3 methods with dispersion agree on the sign, and span 0.42 eV, or 18% of r²SCAN+rVV10's value. RPBE, without dispersion, has the opposite sign to r²SCAN+rVV10."}, {"quantity": "desorption energy of what leaves, with further reactions", "definition": "The energy of the products apart less that of the path's end. It includes the surface's relaxation afterwards, and no barrier to it was searched for. It isn't that of the equation as written, since other bonds have changed too (in the surface after the step, H107–N162 formed; in the path's end, H107–N162 formed).", "eV": {"r²SCAN+rVV10": -0.66, "HSE06-D3(BJ)": -0.73, "rev-vdW-DF2": -0.63, "RPBE": -1.54}, "agreement": "The slab's 3 methods with dispersion agree on the sign, and span 0.10 eV, or 15% of r²SCAN+rVV10's value. RPBE, without dispersion, has the same sign as r²SCAN+rVV10.", "zero_point_term_to_add_eV": {"r²SCAN+rVV10": -0.09}}], "notes": ["No rate is given, since the barrier or the vibrations that were calculated don't support one."], "states": {"about": "All of these are r²SCAN+rVV10's, unless a key names another method. An atom's number is its place in the cell, and a bonded neighbour is any atom within about 1.3 times the sum of the covalent radii, which at a saddle can be a mere contact. Energies count from the surface before the step, with any arriving gas far away. An imaginary wavenumber is from DFT's curvature along a direction that the optimiser's model gave, so its size is a lower limit. Stiff vibrations are the harmonic ones above 1300 cm⁻¹, of the atoms around the reacting bonds alone. A slab's gap and edges are those of the whole thin slab at its k-points, surface states and underside included, so they aren't the material's own. Those points omit Γ, so they can overstate even the slab's gap, and serve only to compare states. Where a molecule has no bound empty level, its LUMO is a state of its box. The dipole is the whole cell's, and is positive where its positive end is on top.", "in_order": [{"state": "the surface before the step", "is": "a minimum", "lengths_Å": {"O127–H128": 0.96}, "stiff_vibrations_per_cm": [2864, 3683, 3793], "bonded_neighbours_Å": {"O127": "H128 0.96, Ga94 1.84", "H128": "O127 0.96"}, "bader_charges_e": {"O127": -1.26, "H128": 0.58}, "gap_eV": {"r²SCAN+rVV10": 3.03, "HSE06-D3(BJ)": 3.76}, "band_edges_from_the_vacuum_eV": {"r²SCAN+rVV10": {"highest_filled": -6.6, "lowest_empty": -3.56}, "HSE06-D3(BJ)": {"highest_filled": -7.2, "lowest_empty": -3.44}}, "dipole_e_Å": -1.27}, {"state": "the arriving gas", "is": "a molecule of HfC₈H₂₄N₄", "lengths_Å": {"Hf133–N135": 2.03}, "bonded_neighbours_Å": {"Hf133": "N135 2.03, N153 2.03, N162 2.04, N144 2.04", "N135": "C136 1.44, C134 1.45, Hf133 2.03"}, "bader_charges_e": {"Hf133": 2.4, "N135": -1.27}, "homo_lumo_gap_eV": {"r²SCAN+rVV10": 4.44, "HSE06-D3(BJ)": 4.79}}, {"state": "the adsorbed complex", "is": "a minimum off the path, the lowest that was found with the gas whole, which may lie at another site", "energy_eV": -1.17, "lengths_Å": {"Hf133–N135": 2.04, "Hf133–O127": 2.4, "N144–H132": 1.67}, "bonded_neighbours_Å": {"O127": "H128 0.98, Ga94 1.87, Hf133 2.40", "H132": "O131 1.02", "Hf133": "N135 2.04, N153 2.07, N162 2.11, N144 2.13, O127 2.40", "N135": "C134 1.45, C136 1.45, Hf133 2.04", "N144": "C145 1.46, C143 1.46, Hf133 2.13"}, "bader_charges_e": {"O127": -1.31, "H132": 0.61, "Hf133": 2.47, "N135": -1.24, "N144": -1.22, "sum over the atoms from the gas": 0.13}, "gap_eV": {"r²SCAN+rVV10": 1.02, "HSE06-D3(BJ)": 1.71}, "dipole_e_Å": -1.24}, {"state": "the path's start", "is": "a minimum", "energy_eV": -1.1, "lengths_Å": {"H128–N135": 2.31, "Hf133–O127": 2.45, "O127–H128": 0.98, "Hf133–N135": 2.04}}, {"state": "the saddle", "is": "a saddle", "energy_eV": -0.79, "lengths_Å": {"H128–N135": 1.42, "Hf133–O127": 2.28, "O127–H128": 1.15, "Hf133–N135": 2.16}, "angles_deg": {"O127–H128–N135": 144, "Hf133–N135–H128": 75, "H128–O127–Hf133": 74, "N135–Hf133–O127": 67}, "imaginary_wavenumber_per_cm": 884, "bonded_neighbours_Å": {"O127": "H128 1.15, Ga94 1.85, Hf133 2.28", "H128": "O127 1.15, Hf133 2.25", "Hf133": "N144 2.06, N162 2.07, N153 2.08, N135 2.16, H128 2.25, O127 2.28", "N135": "C134 1.46, C136 1.46, Hf133 2.16"}, "bader_charges_e": {"O127": -1.33, "H128": 0.57, "Hf133": 2.48, "N135": -1.22}, "gap_eV": {"r²SCAN+rVV10": 1.31, "HSE06-D3(BJ)": 2.0}, "dipole_e_Å": -1.07}, {"state": "the path's end", "is": "a minimum", "energy_eV": -2.38, "lengths_Å": {"H128–N135": 1.03, "Hf133–O127": 1.97, "O127–H128": 2.5, "Hf133–N135": 2.26}, "bonded_neighbours_Å": {"O127": "Ga94 1.84, Hf133 1.97", "H128": "N135 1.03", "Hf133": "O127 1.97, N153 2.07, N144 2.13, N162 2.26, N135 2.26", "N135": "H128 1.03, C134 1.48, C136 1.49, Hf133 2.26"}, "bader_charges_e": {"O127": -1.3, "H128": 0.47, "Hf133": 2.53, "N135": -1.15}, "gap_eV": {"r²SCAN+rVV10": 2.08, "HSE06-D3(BJ)": 2.84}, "dipole_e_Å": -0.58, "other_bonds_since_the_reactants": "H107–N162 and O129–H130 formed, and H107–O129 and O120–H130 parted"}, {"state": "the surface after the step", "is": "a minimum", "lengths_Å": {"Hf133–O127": 1.93}, "stiff_vibrations_per_cm": [1467, 3087, 3319], "bonded_neighbours_Å": {"O127": "Ga94 1.80, Hf133 1.93", "Hf133": "O127 1.93, O129 2.28, O106 2.36, N144 2.04, N153 2.11, N162 2.42"}, "bader_charges_e": {"O127": -1.28, "Hf133": 2.57}, "gap_eV": {"r²SCAN+rVV10": 1.21, "HSE06-D3(BJ)": 1.92}, "band_edges_from_the_vacuum_eV": {"r²SCAN+rVV10": {"highest_filled": -4.41, "lowest_empty": -3.21}, "HSE06-D3(BJ)": {"highest_filled": -5.0, "lowest_empty": -3.08}}, "dipole_e_Å": -1.06, "other_bonds_since_the_reactants": "O106–Hf133, H107–N162, O129–H130 and O129–Hf133 formed, and H107–O129 and O120–H130 parted"}, {"state": "the leaving gas", "is": "a molecule of C₂H₇N", "lengths_Å": {"H128–N135": 1.01}, "bonded_neighbours_Å": {"H128": "N135 1.01", "N135": "H128 1.01, C134 1.45, C136 1.45"}, "bader_charges_e": {"H128": 0.34, "N135": -1.03}, "homo_lumo_gap_eV": {"r²SCAN+rVV10": 5.15, "HSE06-D3(BJ)": 5.61}}]}, "structures": {"about": "Positions in Å of the reacting groups and the atoms that hold them, with the vacuum along +z. The slab is periodic in its plane, so two bonded atoms may be printed a cell apart. The minima and saddles are r²SCAN+rVV10's.", "the path's start": "Ga94 7.33 3.16 15.46; H107 7.33 5.84 17.87; O127 7.18 3.10 17.32; H128 6.37 2.61 17.54; Hf133 7.61 3.32 19.73; C134 5.98 0.86 19.98; N135 5.85 2.29 19.77; C136 4.49 2.73 20.01; H137 5.60 0.55 20.96; H138 5.44 0.28 19.22; H139 7.03 0.55 19.93; H140 3.77 2.02 19.58; H141 4.29 3.69 19.53; H142 4.26 2.81 21.08; C143 6.85 2.71 22.76; N144 7.69 3.39 21.79; C145 8.61 4.26 22.50; H146 6.31 3.43 23.39; H147 6.12 2.08 22.27; H148 7.45 2.08 23.44; H149 9.28 4.79 21.82; H150 9.24 3.69 23.21; H151 8.07 5.02 23.10; C152 10.53 3.06 20.04; N153 9.43 2.27 19.49; C154 9.63 0.88 19.88; H155 10.38 4.13 19.87; H156 11.49 2.79 19.57; H157 10.65 2.91 21.12; H158 8.91 0.23 19.38; H159 10.64 0.54 19.59; H160 9.53 0.74 20.97; C161 8.70 6.39 19.75; N162 7.66 5.41 19.56; C163 6.41 5.91 20.14; H164 9.65 6.03 19.33; H165 8.45 7.33 19.24; H166 8.85 6.64 20.81; H167 5.62 5.16 20.08; H168 6.54 6.17 21.20; H169 6.05 6.80 19.60", "the saddle": "Ga94 7.33 3.16 15.54; H107 7.38 5.99 17.87; O127 7.26 3.16 17.39; H128 6.45 2.65 18.01; Hf133 7.81 3.55 19.56; C134 6.09 0.96 19.67; N135 6.00 2.38 19.34; C136 4.70 2.94 19.70; H137 5.93 0.77 20.74; H138 5.35 0.38 19.11; H139 7.07 0.57 19.40; H140 3.91 2.21 19.50; H141 4.48 3.81 19.08; H142 4.64 3.22 20.75; C143 6.66 2.77 22.55; N144 7.55 3.40 21.60; C145 8.55 4.15 22.33; H146 6.17 3.52 23.20; H147 5.87 2.22 22.05; H148 7.19 2.08 23.21; H149 9.25 4.66 21.66; H150 9.15 3.50 22.99; H151 8.10 4.92 22.97; C152 10.88 3.39 19.99; N153 9.70 2.67 19.56; C154 9.81 1.28 19.99; H155 10.81 4.46 19.77; H156 11.78 3.02 19.48; H157 11.05 3.29 21.07; H158 9.01 0.67 19.56; H159 10.76 0.84 19.64; H160 9.77 1.19 21.08; C161 8.81 6.58 19.78; N162 7.74 5.62 19.56; C163 6.49 6.13 20.13; H164 9.75 6.21 19.37; H165 8.59 7.54 19.29; H166 8.96 6.79 20.85; H167 5.68 5.42 19.99; H168 6.59 6.33 21.20; H169 6.19 7.07 19.63", "the path's end": "Ga94 7.34 3.17 15.53; H107 7.80 5.57 18.41; O127 7.43 3.13 17.37; H128 5.51 1.82 18.27; Hf133 7.68 3.05 19.32; C134 5.59 0.64 19.89; N135 5.69 1.98 19.27; C136 4.58 2.90 19.64; H137 6.01 0.63 20.89; H138 4.55 0.32 19.92; H139 6.14 -0.06 19.26; H140 3.64 2.34 19.70; H141 4.48 3.64 18.84; H142 4.77 3.40 20.58; C143 6.28 2.73 22.42; N144 7.26 3.02 21.41; C145 8.43 3.54 22.09; H146 5.94 3.64 22.94; H147 5.39 2.24 22.03; H148 6.69 2.07 23.20; H149 9.23 3.81 21.40; H150 8.85 2.81 22.80; H151 8.19 4.45 22.68; C152 10.76 2.47 19.93; N153 9.45 1.99 19.54; C154 9.24 0.64 20.04; H155 10.93 3.49 19.57; H156 11.55 1.84 19.50; H157 10.89 2.47 21.02; H158 8.30 0.22 19.68; H159 10.03 -0.04 19.68; H160 9.24 0.60 21.14; C161 9.06 6.01 19.93; N162 7.87 5.30 19.42; C163 6.65 5.88 20.02; H164 9.96 5.58 19.49; H165 9.00 7.06 19.63; H166 9.10 5.96 21.01; H167 5.77 5.46 19.53; H168 6.62 5.65 21.09; H169 6.64 6.96 19.87"}, "notes_on_the_results": {"doubts": ["What leaves is still bonded at the path's end (Hf133–N135), yet its leaving costs little or nothing. The surface's rearrangement afterwards probably hides that cost, so the desorption energy and the largest rise may be far too low.", "By the path's end, H107–N162 formed, and H107–O129 and O120–H130 parted too. The equation doesn't show that, and the energies include it.", "Another proposed path, which might be lower, came to nothing in DFT. It reacted in another way first.", "One of the potential's lowest adsorbed complexes reacted as DFT relaxed it, by this step or another, so there may be a way with no barrier, or a deeper well before the saddle."]}, "run_times": ["search for the step's paths with the learned potential PET-MAD and D3(BJ) (169 atoms): 10,505 s on 16 vCPUs (AMD EPYC).", "first guesses at the step's saddles with the learned potential PET-MAD and D3(BJ) (169 atoms): 1,413 s on 16 vCPUs (AMD EPYC).", "searches for saddles and their ends with a learned potential, and not DFT, 3 runs (169 atoms): 65 to 493 s each on one shared H100.", "turning groups about their bonds, with no energies: 6 s on 4 vCPUs (AMD EPYC).", "relaxations with a learned potential, and not DFT, 2 runs (159 to 169 atoms): 48 to 52 s each on one shared H100.", "checks of the proposed structures with the learned potential PET-MAD and D3(BJ), 2 runs (169 atoms): 104 to 860 s each on 8 vCPUs (AMD EPYC, Intel Xeon).", "r²SCAN+rVV10 relaxation in our DFT code, with the learned potential PET-MAD choosing the steps, 11 runs (132 to 169 atoms): 56 to 2,270 s each on 16 vCPUs (AMD EPYC, Intel Xeon).", "r²SCAN+rVV10 single point in our DFT code, with a search for lower electronic states, 14 runs (132 to 169 atoms): 189 to 1,722 s each on 16 vCPUs (AMD EPYC, Intel Xeon).", "r²SCAN+rVV10 relaxation of a molecule in our DFT code, with the learned potential PET-MAD choosing the steps (37 atoms): 97 s on 16 vCPUs (AMD EPYC).", "r²SCAN+rVV10 single point of a molecule in our DFT code, with a search for lower electronic states (37 atoms): 53 s on 16 vCPUs (AMD EPYC).", "r²SCAN+rVV10 search for saddles and their ends in our DFT code, with the learned potential PET-MAD choosing the steps (169 atoms): 4,197 s on 16 vCPUs (AMD EPYC).", "search for the lowest product with the learned potential PET-MAD and D3(BJ) (169 atoms): 1,266 s on 16 vCPUs (Intel Xeon).", "relaxations with the learned potential PET-MAD and D3(BJ) (159 atoms): 486 s on 16 vCPUs (AMD EPYC).", "r²SCAN+rVV10 relaxation of a molecule in our DFT code, with the learned potential PET-MAD choosing the steps, 2 runs (10 atoms): 21 to 88 s each on 8 vCPUs (AMD EPYC, Intel Xeon).", "r²SCAN+rVV10 single point of a molecule in our DFT code, with a search for lower electronic states, 2 runs (10 atoms): 19 to 42 s each on 8 vCPUs (AMD EPYC, Intel Xeon).", "rev-vdW-DF2 single point of a molecule in our DFT code, with a search for lower electronic states (37 atoms): 39 s on 16 vCPUs (AMD EPYC).", "RPBE single point of a molecule in our DFT code, with a search for lower electronic states (37 atoms): 22 s on 16 vCPUs (AMD EPYC).", "HSE06-D3(BJ) single point of a molecule in our DFT code, with a search for lower electronic states (37 atoms): 14 s on one H200.", "rev-vdW-DF2 single point of a molecule in our DFT code, with a search for lower electronic states (10 atoms): 15 s on 8 vCPUs (AMD EPYC).", "RPBE single point of a molecule in our DFT code, with a search for lower electronic states (10 atoms): 8 s on 8 vCPUs (AMD EPYC).", "HSE06-D3(BJ) single point of a molecule in our DFT code, with a search for lower electronic states (10 atoms): 19 s on 8 vCPUs (AMD EPYC).", "rev-vdW-DF2 single point in our DFT code, with a search for lower electronic states (132 atoms): 174 s on 16 vCPUs (Intel Xeon).", "RPBE single point in our DFT code, with a search for lower electronic states (132 atoms): 356 s on 16 vCPUs (Intel Xeon).", "HSE06-D3(BJ) single point in our DFT code, with a search for lower electronic states (132 atoms): 2,872 s on 16 vCPUs (Intel Xeon).", "rev-vdW-DF2 single points on 4 structures in our DFT code, with a search for lower electronic states (169 atoms): 2,339 s on 16 vCPUs (Intel Xeon).", "RPBE single points on 4 structures in our DFT code, with a search for lower electronic states (169 atoms): 874 s on 16 vCPUs (Intel Xeon).", "HSE06-D3(BJ) single points on 4 structures in our DFT code, with a search for lower electronic states (169 atoms): 9,475 s on 16 vCPUs (AMD EPYC 9755).", "r²SCAN+rVV10 force constants by finite differences in our DFT code, 6 runs (37 to 169 atoms): 541 to 3,319 s each on 16 vCPUs (AMD EPYC, Intel Xeon).", "r²SCAN+rVV10 force constants by finite differences in our DFT code (10 atoms): 179 s on 8 vCPUs (AMD EPYC)."]}